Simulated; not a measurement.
{"formula": "Sr2CuGe3", "space_group": "Fmmm", "property": "orbital make-up of the electronic states", "method": {"name": "r²SCAN, with Löwdin's projections of the states", "program": "our DFT code", "known_error": "In our tests on 61 crystals, our DFT code and VASP agreed within 0.05 eV on a centre and 1 point on a share nine times in ten, but another choice of orbitals often changes a share by 10 to 60% of itself, and typically moves a centre by 0.1 eV, or by 0.3 for an early metal's d and 0.7 for a metal's p."}, "notes": ["Our DFT code projects the states on free atoms' orbitals, made orthogonal by Löwdin's method, and our own script averages over energy, so counts and shares are approximate.", "A shell's centre is the mean energy of the middle 80% of its filled states, over all its element's atoms, and its marks are the means around their 10% and 90% points. Its count includes its share of the bonds, so a formally empty shell has one too.", "Energies are from the Fermi level, and states are counted down to −12 eV, or −17 for Ge 4s and Ge 4p. A shell may have gaps between its marks, so its centre is a mean and needn't be a level. Weight in a distant band can pull a mark far out, and the centre too.", "Densities of states are of both spins, and are converged to about 5%, except beside narrow peaks and in dips. Those at the Fermi level are averaged over about 0.1 eV, so beside a steep edge they take in its tail.", "The rest of the states lies in shells that aren't named, such as most elements' outer s, or in no orbital, as between the atoms. Most metals' empty p shells aren't projected on, so their neighbours' counts and shares take in part of that weight.", "The empty d shell of Sr is projected on for the shares, and not for the counts.", "The d shell of Sr is wide enough to take in part of the neighbours' states, so its weight at the Fermi level can be too high."], "values": {"filled_shells": {"Cu 3d": {"electrons_per_atom": 9.8, "centre_eV": -3.26, "lower_mark_eV": -3.9, "upper_mark_eV": -2.4}, "Ge 4s": {"electrons_per_atom": 1.5, "centre_eV": -8.75, "lower_mark_eV": -10.9, "upper_mark_eV": -4.2}, "Ge 4p": {"electrons_per_atom": 3.4, "centre_eV": -2.63, "lower_mark_eV": -6.5, "upper_mark_eV": -0.7}}, "states_at_the_fermi_level_per_eV_per_atom": 0.13, "mean_states_per_eV_per_atom_in_ranges_from_the_fermi_level": {"−1.5 to 0 eV": 0.38, "−0.3 to 0 eV": 0.23, "0 to 0.3 eV": 0.14, "0 to 1.5 eV": 0.3}, "shares_at_the_fermi_level_percent": {"Ge 4p": 49, "Sr 4d": 39, "Cu 3d": 4, "Ge 4s": 1, "the rest": 7}, "states_at_the_fermi_level_per_eV_per_atom_of_its_element": {"Sr 4d": 0.15, "Cu 3d": 0.034, "Ge 4s": 0.002, "Ge 4p": 0.13}}, "structure": {"cell": {"a": 8.431, "b": 9.311, "c": 14.602}, "sites": [["Sr", "8f", 0.25, 0.25, 0.25], ["Sr", "8h", 0, 0.2432, 0], ["Cu", "8i", 0, 0, 0.3334], ["Ge", "8i", 0, 0, 0.1705], ["Ge", "16n", 0.2427, 0, 0.4151]], "relaxed_in": "r²SCAN", "starting_structure": "a calculated one, made by putting other elements into a structure from the Materials Project or the Crystallography Open Database and relaxing it with the learned potential PET-OMat"}, "ground_state": {"method": "r²SCAN", "program": "our DFT code", "energy_above_hull_meV_per_atom": 0, "magnetic_order": "none"}, "notes_on_the_results": {"notes": ["Within 1.5 eV of the Fermi level the density of states, per eV and atom and averaged over about 0.1 eV, is highest (0.65) at the lower end of that range. Within 1.5 eV of the Fermi level it is lowest (0.12) at +0.05 eV."]}, "run_times": {"this_property": ["Our DFT code, r²SCAN single point with density of states, 2 runs (12 atoms, 6×6×6 k-mesh, 12×12×12 k-mesh for the density of states): 54 to 60 s each on 16 vCPUs (AMD EPYC).", "Of these, the runs added for the analysis of the shells (methods run: r²SCAN) used 14 vCPU-minutes.", "Of these, the runs added for the analysis of the Fermi level (methods run: r²SCAN) used 16 vCPU-minutes.", "A calculation may also rest on runs that weren't added for it."]}}